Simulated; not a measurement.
{"formula": "Ba5Pt2Ag", "space_group": "I4/mcm", "property": "relaxed structure and formation energy", "method": {"name": "r²SCAN", "program": "our DFT code", "known_error": "On alloys and other crystals with few anions or none in our tests, it missed measured formation enthalpies by 0.05 eV per atom and volumes by 1.5% on average. Its competing phases and elements may have used any of our builds. Put on one zero, their energies agreed within 0.13 meV per atom in nine of ten, but about one magnetic run in fifty ended in another state."}, "notes": ["The values with spin–orbit coupling rest on a further run, with no atom moved. All the others leave it out. In our tests on six compounds, our DFT code and VASP differed by 0.01 eV per atom on average in the coupling's effect on the formation energy.", "The hull is built from a list of measured and predicted phases of these elements, in the same method. Most of those were relaxed by a learned potential and then loosely by DFT, which in a few left the potential's cell as it was.", "In our tests the cohesive energies of 22 transition metals missed by 0.4 eV per atom on average, and a compound carries its elements' errors in proportion.", "The states at the Fermi level are averaged over about 0.1 eV.", "A label such as Ba1 counts that element's sites, in the structure's order.", "The formation energy is relative to bcc Ba, fcc Pt and fcc Ag.", "Our list of phases has no other structure of this formula, so none was compared."], "values": {"formation_energy_eV_per_atom": -0.565, "energy_above_hull_meV_per_atom": 44, "cohesive_energy_eV_per_atom": 3.62, "band_gap_eV": 0.0, "states_at_fermi_level_per_eV_per_atom": 0.64, "unenhanced_sommerfeld_coefficient_mJ_per_K2_per_mol_of_atoms": 1.51, "density_g_per_cm3": 6.68, "volume_Å3_per_atom": 36.81, "magnetic_order": "none", "formation_energy_with_spin_orbit_eV_per_atom": -0.536, "band_gap_with_spin_orbit_eV": 0.0, "states_at_fermi_level_with_spin_orbit_per_eV_per_atom": 0.67, "dimensions_of_bonding": 3, "is_polar": false, "nearest_neighbours_Å": {"Pt–Pt": 3.14, "Ba–Pt": 3.24, "Ba–Ag": 3.71}, "neighbours": {"Ba1": "4 Pt at 3.37 Å, 8 Ba at 3.83 Å and 2 Ag at 4.00 Å", "Ba2": "3 Pt (1 at 3.24 and 2 at 3.33 Å), 2 Ag at 3.71 Å and 3 Ba (2 at 3.83 and 1 at 4.07 Å)", "Pt": "1 Pt at 3.14 Å and 8 Ba (2 at 3.24, 4 at 3.33 and 2 at 3.37 Å)", "Ag": "10 Ba (8 at 3.71 and 2 at 4.00 Å)"}, "lowest_mixture_of_other_formulas": [{"formula": "Ba2Pt", "space_group": "R-3m", "share_of_atoms": 0.75, "formation_energy_eV_per_atom": -0.723, "structure_is_from": "Alexandria"}, {"formula": "BaAg", "space_group": "Pnma", "share_of_atoms": 0.25, "formation_energy_eV_per_atom": -0.267, "structure_is_from": "the Materials Project"}], "energy_above_that_mixture_meV_per_atom": 44}, "structure": {"cell": {"a": 8.577, "c": 16.011}, "sites": [["Ba", "4c", 0, 0, 0], ["Ba", "16l", 0.1679, 0.6679, 0.1319], ["Pt", "8h", 0.3706, 0.8706, 0], ["Ag", "4a", 0, 0, 0.25]], "relaxed_in": "r²SCAN", "before_relaxation": {"source": "a calculated one from the Alexandria database", "space_group": "I4/mcm", "cell": {"a": 8.73, "c": 15.927}, "sites": [["Ba", "4c", 0, 0, 0], ["Ba", "16l", 0.164, 0.664, 0.1324], ["Pt", "8h", 0.3638, 0.8638, 0], ["Ag", "4a", 0, 0, 0.25]]}}, "notes_on_the_results": {"notes": ["DFT reaches this structure both by itself and after a learned potential has taken the relaxation's first steps. No distortion of lower symmetry was looked for, except any that an order of spins or orbitals brings, so the crystal may be unstable against one.", "No lower state came from starting with parallel spins. The relaxation ended with a net 0.16 μB in its cell of 16 atoms, which counts as only a trace, so the final run had no spin."]}, "run_times": {"relaxation_and_ground_state": ["The learned potential PET-MAD, first guess at the structure, which DFT may not use (16 atoms): 10 s on 4 vCPUs (AMD EPYC).", "Our DFT code, r²SCAN single point, 3 runs (16 atoms): from 18 s (75 k-points, light settings) to 25 s (16 k-points, spin-polarised) on 4 vCPUs (Intel Xeon), summing to 66 s.", "Our DFT code, r²SCAN single point, 2 runs (16 atoms, 75 k-points, spin-polarised, light settings): 11 to 14 s each on 16 vCPUs (Intel Xeon).", "Our DFT code, r²SCAN relaxation, 6 runs (16 atoms): from 12 s (147 k-points, 3 steps) to 56 s (75 k-points, spin-polarised, 7 steps) on 16 vCPUs, summing to 2.8 min.", "Our DFT code, r²SCAN single point with band energies (16 atoms, 75 k-points, bands at 61 k-points): 22 s on 16 vCPUs (Intel Xeon).", "Our DFT code, r²SCAN single point with density of states (16 atoms, 32 k-points, 256-point k-mesh for the density of states): 8 s on 16 vCPUs (AMD EPYC).", "Our DFT code, r²SCAN+SOC single point with density of states (16 atoms, 32 k-points, 256-point k-mesh for the density of states): 67 s on 16 vCPUs (Intel Xeon).", "Together these used 82 vCPU-minutes."]}}